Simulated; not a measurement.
{"material": "PdCoO₂ on 3C-SiC(110)", "family": "contacts to silicon carbide", "design": {"semiconductor": "3C-SiC", "face": "(110)", "contact": "PdCoO2"}, "name": "PdCoO₂ on 3C-SiC(110)", "semiconductor": "3C-SiC", "semiconductor_face": "(110)", "contact": "PdCoO2", "contact_structure": "delafossite", "contact_space_group": "R-3m", "spin": "none, so any magnetic order is left out", "terminating_element": null, "segregated_element": null, "method": "Periodic cells of alternating semiconductor and contact, each with two interfaces and its own orientation of the contact, which takes the strain. The learned potential PET-MAD chose each cell's endings and arrangement. Our DFT code then relaxed all but the semiconductor's middle in r²SCAN (PAW, 480 eV). A barrier joins r²SCAN's Fermi level to the bulk's HSE06 band edges through the electrostatic potential in that middle, with spin–orbit coupling in the valence edge. It and the interface energy are means of the cell's two interfaces. The interface energy is against the bulk semiconductor and the strained contact, whose strain energy is the learned potential's, at the chemical potentials given, which are in the middle of any range that is left free, and against the pure element for any added atoms. That with no reservoir has each cell at the potentials that favour it least, of those that the two crystals allow. A relaxation has settled once its forces are under 0.12 eV/Å and the next step promises under 0.03 eV, or once they are under 0.35 eV/Å and two steps have gained under 0.03 eV.", "check_against_measurements": {"summary": "This method failed its comparison with measurements on such contacts. Against 8 published barriers of cleanly laid or reacted contacts on bare 6H-SiC, it was 0.39 eV off (root mean square), and 0.18 eV too high on average. Seven more, on oxygen-covered 3C-SiC, were 0.71 eV too low. Over all 15, the difference between two contacts was 0.51 eV off, which is worse than the 0.41 eV of predicting none, and had the right sign in only 12 of 23 pairs that differ by 0.2 eV or more. Most compounds, and interface energies, are unchecked. The calculated gaps are 0.11 to 0.14 eV under the measured ones in Hara's thesis (Kyoto University). So these values are this method's, and aren't known to be a real contact's.", "properties": {}}, "notes": ["every interface is clean and at 0 K; the search lets the outer 3 to 4 Å of each crystal mix, which for a reactive metal can take up most or all of the contact, as that may be only 11 Å thick", "the search is short and can miss the lowest arrangement, and the barriers have no image lowering or band bending", "the k-mesh is shifted to leave out the zone's centre, so states at a band's very edge aren't sampled; a negative barrier means that the Fermi level lies in the band, and its size is rough", "VASP supplied the band edges' small steps from the k-mesh to the true extrema, and the spin–orbit shift"], "caution": "Some of these results are doubtful; see the notes after them.", "electron_barrier_eV": -0.07, "hole_barrier_eV": 2.29, "hse06_band_gap_eV": 2.22, "interface_energy_J_per_m2": -0.7, "interface_energy_with_no_reservoir_J_per_m2": 1.53, "values_are": "means over the cells", "cells_without_a_result": 0, "barrier_standard_error_eV": 0.26, "barrier_standard_error_is": "from the difference between a cell's two interfaces", "chemical_potentials_against_the_elements_eV": {"Si": -0.36, "C": -0.36, "Pd": -1.44, "Co": -1.44, "O": -0.72}, "cells": [{"contact_face": "(0001)", "contact_strains_percent": [3.1, -6.0], "area_angstrom2": 67.0, "formula": "C60Co20O52Pd20Si64", "electron_barrier_eV": -0.04, "hole_barrier_eV": 2.26, "interface_energy_J_per_m2": -0.97, "rough_electron_barriers_at_the_semiconductors_upper_and_lower_faces_from_the_field_in_its_middle_eV": [0.2, -0.29], "k_mesh": [4, 4, 1], "largest_force_eV_per_angstrom": 0.119, "relaxation_settled": true, "thickest_mixed_layer_angstrom": 0.9, "contact_atoms": 92, "contact_atoms_over_3.6_angstrom_from_the_semiconductors": 49, "structure_from_the_learned_potential": {"lattice_angstrom": [[-6.157, 4.354, 0.0], [-3.079, -8.707, 0.0], [-1.364, -2.32, 32.974]], "species": ["Pd", "Pd", "Pd", "Pd", "Pd", "Pd", "Pd", "Pd", "Pd", "Pd", "O", "O", "O", "O", "O", "O", "O", "Si", "C", "C", "Si", "Si", "Si", "Si", "O", "O", "O", "C", "Si", "C", "C", "C", "Si", "C", "Si", "Si", "Si", "Si", "C", "Si", "C", "Si", "C", "Si", "C", "Si", "C", "Si", "C", "Si", "C", "Si", "C", "Si", "C", "Si", "C", "Si", "C", "Si", "C", "Si", "C", "Si", "C", "Si", "C", "Si", "C", "Si", "C", "Si", "C", "Si", "C", "Si", "C", "Si", "C", "Si", "C", "Si", "C", "Si", "C", "Si", "C", "Si", "C", "Si", "C", "Si", "C", "Si", "C", "Si", "C", "Si", "C", "Si", "C", "Si", "C", "Si", "C", "Si", "C", "Si", "C", "Si", "C", "Si", "C", "Si", "C", "Si", "C", "C", "Si", "C", "Si", "Si", "Si", "C", "Si", "C", "C", "Si", "Si", "C", "C", "C", "Si", "C", "Si", "Si", "C", "O", "C", "O", "Si", "Si", "Si", "C", "C", "Si", "O", "O", "O", "O", "O", "O", "O", "O", "O", "O", "Co", "Co", "Co", "Co", "Co", "Co", "Co", "Co", "Co", "Co", "O", "O", "O", "O", "O", "O", "O", "O", "O", "O", "Pd", "Pd", "Pd", "Pd", "Pd", "Pd", "Pd", "Pd", "Pd", "Pd", "O", "O", "O", "O", "O", "O", "O", "O", "O", "O", "Co", "Co", "Co", "Co", "Co", "Co", "Co", "Co", "Co", "Co", "O", "O", "O", "O", "O", "O", "O", "O", "O", "O"], "cartesian_positions_angstrom": [[-4.918, 0.656, -11.628], [-5.737, -6.485, -11.557], [-3.026, -7.189, -11.532], [-1.51, -2.86, -11.548], [-4.097, -1.841, -11.51], [-6.364, -3.592, -11.497], [-7.021, -1.034, -11.529], [-3.64, -4.535, -11.486], [-5.345, 3.266, -11.469], [-1.566, -0.468, -10.106], [-1.774, -3.575, -9.662], [-5.131, 0.542, -9.661], [-2.712, 1.654, -9.494], [-3.106, -7.084, -9.441], [-6.541, -2.932, -9.414], [-4.031, -1.735, -9.313], [-5.049, 3.128, -9.223], [-4.321, 1.638, -8.884], [-2.873, -1.191, -8.594], [-6.33, 3.228, -8.593], [-1.508, -2.433, -8.548], [-7.895, -2.26, -8.505], [-5.284, -2.317, -8.482], [-4.51, -6.485, -8.474], [-5.6, -5.263, -8.095], [-6.438, -1.135, -8.053], [-3.019, -5.415, -8.045], [-4.569, 1.05, -7.059], [-3.037, -0.063, -7.018], [-7.722, -3.338, -6.973], [-4.599, -7.629, -6.975], [-4.66, -3.178, -6.937], [-0.036, -0.06, -6.99], [-1.532, -3.294, -6.884], [-6.11, -4.353, -6.832], [-6.17, 0.044, -6.84], [-3.09, -4.265, -6.818], [-4.614, -2.132, -5.362], [-6.157, -5.464, -5.372], [-4.605, 2.155, -5.433], [-6.163, -1.085, -5.367], [-1.53, -2.171, -5.371], [-3.102, -5.437, -5.37], [-4.622, -6.564, -5.39], [-3.064, -1.082, -5.416], [-7.718, -2.197, -5.388], [-6.149, 3.243, -5.422], [-3.079, 0.0, -3.848], [-4.618, -3.265, -3.848], [-6.157, -4.354, -3.848], [-4.618, 1.088, -3.848], [0.0, 0.0, -3.848], [-1.539, -3.265, -3.848], [-3.079, -4.354, -3.848], [-1.539, 1.088, -3.848], [-6.157, 0.0, -3.848], [-7.696, -3.265, -3.848], [-4.618, -6.531, -2.309], [-3.079, -1.088, -2.309], [-4.618, -2.177, -2.309], [-6.157, -5.442, -2.309], [-7.696, -2.177, -2.309], [-6.157, 3.265, -2.309], [-1.539, -2.177, -2.309], [-3.079, -5.442, -2.309], [-4.618, 2.177, -2.309], [-6.157, -1.088, -2.309], [-3.079, -4.354, -0.77], [-1.539, 1.088, -0.77], [-3.079, 0.0, -0.77], [-4.618, -3.265, -0.77], [-6.157, 0.0, -0.77], [-7.696, -3.265, -0.77], [0.0, 0.0, -0.77], [-1.539, -3.265, -0.77], [-6.157, -4.354, -0.77], [-4.618, 1.088, -0.77], [-1.539, -2.177, 0.77], [-3.079, -5.442, 0.77], [-4.618, -6.531, 0.77], [-3.079, -1.088, 0.77], [-4.618, 2.177, 0.77], [-6.157, -1.088, 0.77], [-7.696, -2.177, 0.77], [-6.157, 3.265, 0.77], [-4.618, -2.177, 0.77], [-6.157, -5.442, 0.77], [0.0, 0.0, 2.309], [-1.539, -3.265, 2.309], [-3.079, -4.354, 2.309], [-1.539, 1.088, 2.309], [-6.157, -4.354, 2.309], [-4.618, 1.088, 2.309], [-6.157, 0.0, 2.309], [-7.696, -3.265, 2.309], [-3.079, 0.0, 2.309], [-4.618, -3.265, 2.309], [-7.696, -2.177, 3.848], [-6.157, 3.265, 3.848], [-1.539, -2.177, 3.848], [-3.079, -5.442, 3.848], [-4.618, -2.177, 3.848], [-6.157, -5.442, 3.848], [-4.618, 2.177, 3.848], [-6.157, -1.088, 3.848], [-4.618, -6.531, 3.848], [-3.079, -1.088, 3.848], [-6.154, 0.009, 5.34], [-7.718, -3.247, 5.449], [0.004, -0.011, 5.419], [-1.527, -3.272, 5.384], [-3.065, -0.023, 5.37], [-4.621, -3.292, 5.364], [-6.176, -4.348, 5.411], [-4.602, 1.083, 5.39], [-3.078, -4.348, 5.384], [-1.541, 1.082, 5.393], [-6.155, -1.099, 6.808], [-4.637, -2.193, 6.849], [-3.042, -1.152, 6.884], [-4.616, -6.53, 6.91], [-4.592, 2.149, 6.937], [-1.483, -2.248, 6.947], [-3.136, -5.36, 6.966], [-7.727, -2.115, 6.998], [-6.17, -5.432, 7.009], [-6.121, 3.251, 7.013], [-2.947, -0.044, 8.379], [-5.882, -0.214, 8.387], [-4.492, 0.974, 8.431], [-4.558, -7.625, 8.449], [-4.914, -3.051, 8.513], [-9.188, -4.286, 8.555], [-1.175, -3.318, 8.593], [-6.297, -4.345, 8.583], [-3.629, -4.499, 8.609], [-7.75, -3.138, 8.654], [-2.301, -3.921, 9.311], [-5.446, -1.866, 9.309], [-2.745, -1.18, 9.521], [-4.434, -6.327, 9.785], [-1.46, -2.06, 9.918], [-4.673, 1.976, 9.93], [-6.054, 3.261, 10.045], [-6.186, -5.747, 10.095], [-6.994, -2.167, 10.194], [-7.366, -0.855, 11.207], [-3.611, -6.638, 11.252], [-5.077, 1.2, 11.381], [-5.92, 3.745, 11.447], [-6.828, -3.213, 11.469], [-1.799, -2.392, 11.497], [-4.039, -4.039, 11.53], [-6.201, -5.659, 11.56], [-2.457, 0.333, 11.593], [-4.613, -1.45, 11.608], [-2.889, -5.2, 12.429], [-8.441, -3.424, 12.494], [-3.471, -2.595, 12.517], [-4.034, 0.034, 12.529], [-6.806, 0.847, 12.51], [-1.342, -0.829, 12.55], [-5.047, -6.904, 12.551], [-5.582, -4.255, 12.559], [-4.716, 2.685, 12.576], [-6.192, -1.713, 12.584], [-2.254, -3.779, 13.428], [-7.894, -1.975, 13.448], [-3.875, -8.035, 13.47], [-6.319, 2.34, 13.481], [-4.448, -5.396, 13.482], [-5.683, -0.221, 13.486], [-7.307, -4.519, 13.503], [-2.917, -1.099, 13.51], [-3.552, 1.571, 13.529], [-5.041, -2.809, 13.539], [-5.079, -2.837, 15.526], [-2.303, -3.734, 15.47], [-5.709, -0.231, 15.505], [-4.476, -5.437, 15.501], [-7.888, -1.978, 15.476], [-3.557, 1.53, 15.53], [-3.875, -8.064, 15.501], [-7.281, -4.568, 15.512], [-2.929, -1.102, 15.512], [-6.324, 2.363, 15.509], [-5.11, -2.85, 17.495], [-2.342, -3.716, 17.475], [-5.719, -0.232, 17.491], [-4.502, -5.462, 17.492], [-7.875, -1.975, 17.471], [-3.57, 1.5, 17.518], [-3.873, -8.085, 17.497], [-7.266, -4.608, 17.502], [-2.941, -1.111, 17.499], [-6.335, 2.362, 17.506], [-4.545, -1.376, 18.469], [-1.818, -2.245, 18.486], [-5.186, 1.241, 18.494], [-3.944, -3.958, 18.474], [-7.337, -0.485, 18.455], [-6.101, -5.719, 18.491], [-3.335, -6.581, 18.461], [-6.723, -3.109, 18.456], [-2.407, 0.373, 18.483], [-5.799, 3.847, 18.483], [-4.014, 0.11, 19.45], [-1.263, -0.767, 19.46], [-4.632, 2.72, 19.469], [-3.414, -2.495, 19.442], [-6.807, 0.987, 19.469], [-5.548, -4.218, 19.458], [-2.789, -5.074, 19.428], [-6.177, -1.618, 19.398], [-4.95, -6.849, 19.429], [-8.338, -3.361, 19.405]]}, "structure_relaxed_in_r2scan": {"lattice_angstrom": [[-6.157, 4.354, 0.0], [-3.079, -8.707, 0.0], [-1.377, -2.313, 33.034]], "species": ["Pd", "Pd", "Pd", "Pd", "Pd", "Pd", "Pd", "Pd", "Pd", "Pd", "O", "O", "O", "O", "O", "O", "O", "Si", "C", "C", "Si", "Si", "Si", "Si", "O", "O", "O", "C", "Si", "C", "C", "C", "Si", "C", "Si", "Si", "Si", "Si", "C", "Si", "C", "Si", "C", "Si", "C", "Si", "C", "Si", "C", "Si", "C", "Si", "C", "Si", "C", "Si", "C", "Si", "C", "Si", "C", "Si", "C", "Si", "C", "Si", "C", "Si", "C", "Si", "C", "Si", "C", "Si", "C", "Si", "C", "Si", "C", "Si", "C", "Si", "C", "Si", "C", "Si", "C", "Si", "C", "Si", "C", "Si", "C", "Si", "C", "Si", "C", "Si", "C", "Si", "C", "Si", "C", "Si", "C", "Si", "C", "Si", "C", "Si", "C", "Si", "C", "Si", "C", "Si", "C", "C", "Si", "C", "Si", "Si", "Si", "C", "Si", "C", "C", "Si", "Si", "C", "C", "C", "Si", "C", "Si", "Si", "C", "O", "C", "O", "Si", "Si", "Si", "C", "C", "Si", "O", "O", "O", "O", "O", "O", "O", "O", "O", "O", "Co", "Co", "Co", "Co", "Co", "Co", "Co", "Co", "Co", "Co", "O", "O", "O", "O", "O", "O", "O", "O", "O", "O", "Pd", "Pd", "Pd", "Pd", "Pd", "Pd", "Pd", "Pd", "Pd", "Pd", "O", "O", "O", "O", "O", "O", "O", "O", "O", "O", "Co", "Co", "Co", "Co", "Co", "Co", "Co", "Co", "Co", "Co", "O", "O", "O", "O", "O", "O", "O", "O", "O", "O"], "cartesian_positions_angstrom": [[-4.946, 0.624, -11.622], [-5.735, -6.522, -11.542], [-3.03, -7.193, -11.521], [-1.511, -2.937, -11.559], [-4.055, -1.845, -11.497], [-6.359, -3.606, -11.476], [-7.041, -1.081, -11.496], [-3.68, -4.557, -11.444], [-5.335, 3.248, -11.46], [-1.54, -0.502, -10.123], [-1.764, -3.555, -9.661], [-5.153, 0.537, -9.663], [-2.745, 1.674, -9.49], [-3.107, -7.11, -9.431], [-6.508, -2.97, -9.39], [-4.002, -1.744, -9.329], [-5.037, 3.136, -9.223], [-4.344, 1.634, -8.885], [-2.852, -1.144, -8.592], [-6.336, 3.255, -8.596], [-1.503, -2.428, -8.54], [-7.886, -2.282, -8.517], [-5.25, -2.319, -8.491], [-4.522, -6.517, -8.483], [-5.555, -5.265, -8.076], [-6.408, -1.144, -8.047], [-2.996, -5.425, -8.049], [-4.579, 1.057, -7.047], [-3.039, -0.056, -7.024], [-7.718, -3.335, -6.965], [-4.601, -7.627, -6.959], [-4.644, -3.17, -6.931], [-0.039, -0.054, -6.992], [-1.532, -3.305, -6.872], [-6.106, -4.351, -6.85], [-6.17, 0.041, -6.844], [-3.083, -4.276, -6.831], [-4.606, -2.127, -5.37], [-6.162, -5.456, -5.371], [-4.61, 2.16, -5.438], [-6.156, -1.086, -5.362], [-1.532, -2.171, -5.377], [-3.104, -5.435, -5.368], [-4.623, -6.552, -5.396], [-3.059, -1.075, -5.403], [-7.715, -2.189, -5.4], [-6.151, 3.245, -5.411], [-3.079, 0.0, -3.848], [-4.618, -3.265, -3.848], [-6.157, -4.354, -3.848], [-4.618, 1.088, -3.848], [0.0, 0.0, -3.848], [-1.539, -3.265, -3.848], [-3.079, -4.354, -3.848], [-1.539, 1.088, -3.848], [-6.157, 0.0, -3.848], [-7.696, -3.265, -3.848], [-4.618, -6.531, -2.309], [-3.079, -1.088, -2.309], [-4.618, -2.177, -2.309], [-6.157, -5.442, -2.309], [-7.696, -2.177, -2.309], [-6.157, 3.265, -2.309], [-1.539, -2.177, -2.309], [-3.079, -5.442, -2.309], [-4.618, 2.177, -2.309], [-6.157, -1.088, -2.309], [-3.079, -4.354, -0.77], [-1.539, 1.088, -0.77], [-3.079, 0.0, -0.77], [-4.618, -3.265, -0.77], [-6.157, 0.0, -0.77], [-7.696, -3.265, -0.77], [0.0, 0.0, -0.77], [-1.539, -3.265, -0.77], [-6.157, -4.354, -0.77], [-4.618, 1.088, -0.77], [-1.539, -2.177, 0.77], [-3.079, -5.442, 0.77], [-4.618, -6.531, 0.77], [-3.079, -1.088, 0.77], [-4.618, 2.177, 0.77], [-6.157, -1.088, 0.77], [-7.696, -2.177, 0.77], [-6.157, 3.265, 0.77], [-4.618, -2.177, 0.77], [-6.157, -5.442, 0.77], [0.0, 0.0, 2.309], [-1.539, -3.265, 2.309], [-3.079, -4.354, 2.309], [-1.539, 1.088, 2.309], [-6.157, -4.354, 2.309], [-4.618, 1.088, 2.309], [-6.157, 0.0, 2.309], [-7.696, -3.265, 2.309], [-3.079, 0.0, 2.309], [-4.618, -3.265, 2.309], [-7.696, -2.177, 3.848], [-6.157, 3.265, 3.848], [-1.539, -2.177, 3.848], [-3.079, -5.442, 3.848], [-4.618, -2.177, 3.848], [-6.157, -5.442, 3.848], [-4.618, 2.177, 3.848], [-6.157, -1.088, 3.848], [-4.618, -6.531, 3.848], [-3.079, -1.088, 3.848], [-6.158, 0.016, 5.342], [-7.717, -3.25, 5.444], [0.0, -0.012, 5.424], [-1.529, -3.262, 5.376], [-3.073, -0.019, 5.376], [-4.617, -3.288, 5.358], [-6.17, -4.349, 5.42], [-4.607, 1.089, 5.384], [-3.073, -4.346, 5.387], [-1.545, 1.085, 5.39], [-6.155, -1.084, 6.794], [-4.648, -2.178, 6.848], [-3.053, -1.142, 6.886], [-4.611, -6.529, 6.919], [-4.599, 2.151, 6.939], [-1.499, -2.242, 6.954], [-3.132, -5.361, 6.954], [-7.716, -2.11, 7.008], [-6.171, -5.438, 7.001], [-6.132, 3.246, 7.004], [-2.959, -0.045, 8.392], [-5.888, -0.226, 8.402], [-4.503, 0.983, 8.425], [-4.557, -7.63, 8.443], [-4.927, -3.045, 8.481], [-9.188, -4.295, 8.55], [-1.184, -3.313, 8.611], [-6.309, -4.345, 8.588], [-3.638, -4.464, 8.594], [-7.752, -3.143, 8.652], [-2.276, -3.989, 9.316], [-5.405, -1.828, 9.325], [-2.738, -1.171, 9.537], [-4.44, -6.328, 9.774], [-1.457, -2.047, 9.939], [-4.669, 1.966, 9.945], [-6.039, 3.264, 10.064], [-6.187, -5.754, 10.112], [-6.947, -2.124, 10.176], [-7.334, -0.834, 11.244], [-3.616, -6.622, 11.231], [-5.062, 1.196, 11.403], [-5.91, 3.765, 11.454], [-6.819, -3.178, 11.471], [-1.792, -2.383, 11.517], [-4.029, -4.014, 11.568], [-6.187, -5.639, 11.586], [-2.458, 0.346, 11.632], [-4.57, -1.425, 11.674], [-2.879, -5.183, 12.454], [-8.426, -3.406, 12.498], [-3.457, -2.577, 12.57], [-4.018, 0.047, 12.586], [-6.793, 0.851, 12.527], [-1.328, -0.812, 12.574], [-5.033, -6.886, 12.57], [-5.574, -4.229, 12.589], [-4.705, 2.702, 12.596], [-6.168, -1.702, 12.605], [-2.24, -3.778, 13.466], [-7.886, -1.962, 13.467], [-3.859, -8.021, 13.492], [-6.316, 2.352, 13.509], [-4.44, -5.384, 13.51], [-5.675, -0.207, 13.528], [-7.296, -4.5, 13.522], [-2.896, -1.089, 13.562], [-3.528, 1.596, 13.562], [-5.026, -2.796, 13.586], [-5.063, -2.824, 15.574], [-2.287, -3.734, 15.514], [-5.703, -0.223, 15.553], [-4.468, -5.424, 15.538], [-7.88, -1.975, 15.509], [-3.545, 1.547, 15.569], [-3.868, -8.06, 15.533], [-7.278, -4.558, 15.544], [-2.914, -1.091, 15.563], [-6.315, 2.37, 15.548], [-5.098, -2.853, 17.548], [-2.332, -3.723, 17.527], [-5.712, -0.233, 17.548], [-4.5, -5.465, 17.537], [-7.868, -1.981, 17.512], [-3.564, 1.5, 17.564], [-3.868, -8.096, 17.539], [-7.264, -4.614, 17.549], [-2.933, -1.114, 17.552], [-6.325, 2.355, 17.56], [-4.536, -1.38, 18.526], [-1.812, -2.251, 18.54], [-5.175, 1.238, 18.557], [-3.937, -3.967, 18.525], [-7.332, -0.497, 18.513], [-6.093, -5.726, 18.545], [-3.333, -6.595, 18.503], [-6.719, -3.116, 18.507], [-2.4, 0.372, 18.539], [-5.791, 3.844, 18.539], [-4.009, 0.102, 19.524], [-1.26, -0.772, 19.527], [-4.624, 2.716, 19.549], [-3.407, -2.506, 19.504], [-6.805, 0.979, 19.542], [-5.547, -4.226, 19.525], [-2.789, -5.1, 19.486], [-6.177, -1.634, 19.46], [-4.941, -6.854, 19.5], [-8.34, -3.367, 19.47]]}}, {"contact_face": "(0001)", "contact_strains_percent": [3.1, -6.0], "area_angstrom2": 67.0, "formula": "C71Co30O62Pd20Si75", "electron_barrier_eV": -0.09, "hole_barrier_eV": 2.31, "interface_energy_J_per_m2": -0.44, "rough_electron_barriers_at_the_semiconductors_upper_and_lower_faces_from_the_field_in_its_middle_eV": [0.36, -0.53], "k_mesh": [6, 2, 1], "largest_force_eV_per_angstrom": 0.113, "relaxation_settled": true, "thickest_mixed_layer_angstrom": 0.7, "contact_atoms": 112, "contact_atoms_over_3.6_angstrom_from_the_semiconductors": 66, "structure_from_the_learned_potential": {"lattice_angstrom": [[3.079, 4.354, 0.0], [-9.236, 8.707, 0.0], [3.639, -3.791, 38.661]], "species": ["O", "O", "O", "O", "O", "O", "O", "O", "O", "O", "Co", "Co", "Co", "Co", "Co", "Co", "Co", "Co", "Co", "Co", "O", "O", "O", "O", "O", "O", "O", "O", "O", "O", "C", "Si", "C", "Si", "C", "C", "Si", "Si", "Si", "O", "C", "Si", "Si", "C", "C", "Si", "Si", "C", "C", "Si", "C", "C", "Si", "C", "Si", "Si", "Si", "Si", "C", "C", "C", "C", "C", "C", "Si", "C", "Si", "Si", "Si", "Si", "Si", "C", "Si", "C", "Si", "C", "Si", "C", "Si", "C", "Si", "C", "Si", "C", "Si", "C", "Si", "C", "Si", "C", "Si", "C", "Si", "C", "Si", "C", "Si", "C", "Si", "C", "Si", "C", "Si", "C", "Si", "C", "Si", "C", "Si", "C", "Si", "C", "Si", "C", "Si", "C", "Si", "C", "Si", "C", "Si", "C", "Si", "C", "Si", "C", "Si", "C", "Si", "C", "Si", "C", "Si", "C", "Si", "C", "Si", "C", "Si", "C", "Si", "C", "Si", "C", "Si", "C", "Si", "C", "Si", "C", "C", "Si", "Si", "C", "C", "Si", "Si", "Si", "C", "C", "C", "Si", "Si", "Si", "C", "C", "Si", "C", "C", "Si", "C", "O", "Si", "Si", "Si", "C", "Si", "Si", "O", "O", "O", "O", "O", "O", "O", "O", "O", "O", "Co", "Co", "Co", "Co", "Co", "Co", "Co", "Co", "Co", "Co", "O", "O", "O", "O", "O", "O", "O", "O", "O", "O", "Pd", "Pd", "Pd", "Pd", "Pd", "Pd", "Pd", "Pd", "Pd", "Pd", "O", "O", "O", "O", "O", "O", "O", "O", "O", "O", "Co", "Co", "Co", "Co", "Co", "Co", "Co", "Co", "Co", "Co", "O", "O", "O", "O", "O", "O", "O", "O", "O", "O", "Pd", "Pd", "Pd", "Pd", "Pd", "Pd", "Pd", "Pd", "Pd", "Pd"], "cartesian_positions_angstrom": [[-0.746, 1.416, -15.172], [0.832, 3.666, -15.149], [-7.209, 9.575, -15.122], [-1.957, 4.135, -15.096], [-0.447, 6.3, -15.09], [-3.22, 6.668, -15.032], [-5.721, 11.811, -15.049], [-6.035, 6.994, -15.011], [-4.762, 4.497, -15.009], [-4.494, 9.18, -14.999], [0.759, 1.988, -14.335], [-2.01, 2.5, -14.225], [-0.462, 4.703, -14.154], [-1.733, 7.254, -14.097], [-5.819, 10.172, -14.104], [2.271, 4.194, -14.126], [-7.321, 8.001, -14.087], [-4.562, 7.582, -14.06], [-3.264, 5.083, -14.068], [-3.044, 9.774, -14.023], [-0.454, 3.017, -13.315], [-3.25, 3.462, -13.026], [1.04, 5.328, -13.031], [-4.619, 5.961, -12.97], [-8.483, 9.111, -13.0], [-4.477, 10.755, -12.962], [-3.063, 8.116, -12.936], [-1.751, 5.667, -12.944], [-7.054, 11.162, -12.96], [-5.89, 8.414, -12.846], [-0.286, 2.633, -11.958], [-8.007, 10.293, -11.902], [-3.18, 3.072, -11.568], [-1.836, 1.775, -11.552], [-3.091, 7.611, -11.522], [-6.067, 7.759, -11.486], [-1.652, 6.435, -11.452], [-4.635, 6.596, -11.432], [-4.677, 11.249, -11.348], [0.072, 3.752, -11.273], [-7.684, 9.829, -10.116], [-3.112, 4.286, -10.05], [-3.084, 8.774, -10.038], [-4.605, 5.428, -10.031], [-4.572, 9.904, -10.032], [-6.046, 12.9, -10.025], [-6.09, 8.843, -9.997], [-1.606, 5.385, -9.957], [1.557, 5.314, -9.954], [-0.035, 4.393, -9.791], [-3.093, 3.209, -8.514], [-3.088, 7.648, -8.51], [1.537, 2.179, -8.502], [-6.127, 7.671, -8.501], [-4.61, 6.548, -8.469], [-1.537, 2.129, -8.448], [-1.585, 6.526, -8.444], [-4.576, 10.918, -8.432], [-6.142, 11.948, -8.442], [-0.024, 3.219, -8.414], [-7.695, 9.794, -6.964], [-4.612, 5.445, -6.952], [-1.554, 5.428, -6.93], [-4.596, 9.81, -6.928], [-3.087, 4.336, -6.941], [1.529, 5.42, -6.917], [-3.074, 8.718, -6.93], [-6.14, 8.728, -6.926], [0.001, -0.004, -6.914], [-0.012, 4.34, -6.881], [-4.609, 10.891, -5.376], [-6.15, 7.627, -5.401], [-1.546, 6.527, -5.381], [-3.084, 3.26, -5.403], [-4.614, 6.532, -5.388], [-3.076, 7.621, -5.403], [-7.693, 10.879, -5.39], [-6.155, 11.97, -5.39], [-1.546, 2.171, -5.376], [-0.005, 3.251, -5.377], [-6.157, 8.708, -3.848], [-4.618, 9.796, -3.848], [-3.079, 4.354, -3.848], [-1.539, 5.442, -3.848], [-3.079, 8.708, -3.848], [-4.618, 5.442, -3.848], [-9.236, 8.708, -3.848], [-7.696, 9.796, -3.848], [0.0, 4.354, -3.848], [1.539, 5.442, -3.848], [-4.618, 10.884, -2.309], [-6.157, 7.619, -2.309], [-1.539, 6.531, -2.309], [-3.079, 3.265, -2.309], [-4.618, 6.531, -2.309], [-3.079, 7.619, -2.309], [-7.696, 10.884, -2.309], [-6.157, 11.973, -2.309], [-1.539, 2.177, -2.309], [0.0, 3.265, -2.309], [-6.157, 8.708, -0.77], [-4.618, 9.796, -0.77], [-3.079, 4.354, -0.77], [-1.539, 5.442, -0.77], [-3.079, 8.708, -0.77], [-4.618, 5.442, -0.77], [-9.236, 8.708, -0.77], [-7.696, 9.796, -0.77], [0.0, 4.354, -0.77], [1.539, 5.442, -0.77], [-4.618, 10.884, 0.77], [-6.157, 7.619, 0.77], [-1.539, 6.531, 0.77], [-3.079, 3.265, 0.77], [-4.618, 6.531, 0.77], [-3.079, 7.619, 0.77], [-7.696, 10.884, 0.77], [-6.157, 11.973, 0.77], [-1.539, 2.177, 0.77], [0.0, 3.265, 0.77], [-6.157, 8.708, 2.309], [-4.618, 9.796, 2.309], [-3.079, 4.354, 2.309], [-1.539, 5.442, 2.309], [-3.079, 8.708, 2.309], [-4.618, 5.442, 2.309], [-9.236, 8.708, 2.309], [-7.696, 9.796, 2.309], [0.0, 4.354, 2.309], [1.539, 5.442, 2.309], [-4.618, 10.884, 3.848], [-6.157, 7.619, 3.848], [-1.539, 6.531, 3.848], [-3.079, 3.265, 3.848], [-4.618, 6.531, 3.848], [-3.079, 7.619, 3.848], [-7.696, 10.884, 3.848], [-6.157, 11.973, 3.848], [-1.539, 2.177, 3.848], [0.0, 3.265, 3.848], [-6.16, 8.683, 5.429], [-4.636, 9.801, 5.433], [-3.095, 4.385, 5.322], [-1.536, 5.423, 5.336], [-3.08, 8.723, 5.383], [-4.627, 5.475, 5.418], [-9.225, 8.692, 5.426], [-7.684, 9.782, 5.428], [0.006, 4.342, 5.37], [1.55, 5.418, 5.371], [-3.111, 3.279, 6.771], [-1.577, 2.206, 6.839], [-1.526, 6.507, 6.842], [-3.041, 7.623, 6.894], [0.01, 3.228, 6.905], [-7.698, 10.864, 6.984], [-4.573, 6.543, 7.0], [-4.626, 10.846, 7.018], [-6.166, 7.576, 7.035], [-6.178, 12.014, 7.061], [-1.514, 5.398, 8.321], [-2.954, 4.256, 8.326], [-0.016, 4.345, 8.403], [-2.882, 8.628, 8.45], [1.311, 5.694, 8.474], [-4.531, 9.586, 8.556], [-6.195, 8.655, 8.593], [-4.484, 5.446, 8.607], [-7.7, 9.845, 8.63], [2.865, 4.529, 8.662], [-2.473, 2.583, 9.368], [-2.393, 7.534, 9.578], [-7.051, 11.209, 9.887], [-1.178, 6.427, 9.935], [-4.758, 10.714, 9.985], [-6.28, 7.476, 10.127], [-4.731, 6.366, 10.297], [-1.134, 3.442, 10.3], [-1.8, 4.954, 10.865], [-3.813, 7.28, 11.461], [-7.537, 10.736, 11.489], [-5.176, 5.291, 11.518], [-6.381, 7.938, 11.53], [-4.794, 10.123, 11.57], [-0.854, 7.049, 11.595], [-1.039, 2.451, 11.651], [-6.028, 12.807, 11.667], [0.474, 4.492, 11.694], [-7.634, 9.022, 12.588], [-2.167, 7.979, 12.6], [-4.9, 8.484, 12.596], [-0.858, 5.423, 12.63], [1.948, 5.08, 12.658], [-6.08, 11.215, 12.652], [-6.435, 6.328, 12.663], [0.418, 2.937, 12.699], [-2.438, 3.321, 12.744], [-3.703, 5.793, 12.734], [-3.428, 9.044, 13.559], [-2.223, 6.41, 13.585], [-6.123, 9.562, 13.566], [-7.68, 7.409, 13.588], [0.37, 1.306, 13.609], [-3.797, 4.216, 13.622], [-4.994, 6.919, 13.6], [1.898, 3.497, 13.636], [0.568, 6.042, 13.645], [-0.937, 3.869, 13.66], [-7.718, 7.389, 15.606], [-6.165, 9.553, 15.589], [0.316, 1.287, 15.629], [1.844, 3.475, 15.646], [-0.952, 3.87, 15.67], [-3.756, 4.261, 15.644], [0.582, 6.046, 15.654], [-2.209, 6.442, 15.623], [-4.98, 6.916, 15.61], [-3.426, 9.073, 15.592], [-7.75, 7.371, 17.593], [-6.209, 9.549, 17.586], [0.257, 1.277, 17.628], [1.796, 3.454, 17.635], [-0.966, 3.869, 17.657], [-3.733, 4.291, 17.632], [0.573, 6.047, 17.651], [-2.195, 6.468, 17.622], [-4.969, 6.914, 17.592], [-3.432, 9.094, 17.584], [-4.723, 10.111, 18.557], [-6.261, 7.935, 18.557], [-5.952, 12.726, 18.595], [-7.491, 10.548, 18.592], [-1.028, 2.266, 18.628], [-0.724, 7.047, 18.618], [0.512, 4.445, 18.63], [-2.262, 4.872, 18.615], [-5.034, 5.309, 18.573], [-3.492, 7.489, 18.572], [-4.78, 8.504, 19.526], [-6.318, 6.331, 19.521], [-5.999, 11.116, 19.554], [-7.537, 8.938, 19.554], [2.0, 5.014, 19.604], [-0.786, 5.445, 19.608], [0.461, 2.836, 19.598], [-2.326, 3.268, 19.606], [-2.022, 8.062, 19.57], [-3.561, 5.888, 19.552], [-7.548, 8.987, 21.541], [-6.015, 11.161, 21.541], [0.44, 2.852, 21.59], [1.977, 5.033, 21.603], [-0.811, 5.414, 21.608], [-3.559, 5.837, 21.528], [-2.355, 3.235, 21.603], [-2.048, 8.037, 21.569], [-4.779, 8.534, 21.505], [-6.322, 6.337, 21.492]]}, "structure_relaxed_in_r2scan": {"lattice_angstrom": [[3.079, 4.354, 0.0], [-9.236, 8.707, 0.0], [3.581, -3.802, 38.762]], "species": ["O", "O", "O", "O", "O", "O", "O", "O", "O", "O", "Co", "Co", "Co", "Co", "Co", "Co", "Co", "Co", "Co", "Co", "O", "O", "O", "O", "O", "O", "O", "O", "O", "O", "C", "Si", "C", "Si", "C", "C", "Si", "Si", "Si", "O", "C", "Si", "Si", "C", "C", "Si", "Si", "C", "C", "Si", "C", "C", "Si", "C", "Si", "Si", "Si", "Si", "C", "C", "C", "C", "C", "C", "Si", "C", "Si", "Si", "Si", "Si", "Si", "C", "Si", "C", "Si", "C", "Si", "C", "Si", "C", "Si", "C", "Si", "C", "Si", "C", "Si", "C", "Si", "C", "Si", "C", "Si", "C", "Si", "C", "Si", "C", "Si", "C", "Si", "C", "Si", "C", "Si", "C", "Si", "C", "Si", "C", "Si", "C", "Si", "C", "Si", "C", "Si", "C", "Si", "C", "Si", "C", "Si", "C", "Si", "C", "Si", "C", "Si", "C", "Si", "C", "Si", "C", "Si", "C", "Si", "C", "Si", "C", "Si", "C", "Si", "C", "Si", "C", "Si", "C", "Si", "C", "C", "Si", "Si", "C", "C", "Si", "Si", "Si", "C", "C", "C", "Si", "Si", "Si", "C", "C", "Si", "C", "C", "Si", "C", "O", "Si", "Si", "Si", "C", "Si", "Si", "O", "O", "O", "O", "O", "O", "O", "O", "O", "O", "Co", "Co", "Co", "Co", "Co", "Co", "Co", "Co", "Co", "Co", "O", "O", "O", "O", "O", "O", "O", "O", "O", "O", "Pd", "Pd", "Pd", "Pd", "Pd", "Pd", "Pd", "Pd", "Pd", "Pd", "O", "O", "O", "O", "O", "O", "O", "O", "O", "O", "Co", "Co", "Co", "Co", "Co", "Co", "Co", "Co", "Co", "Co", "O", "O", "O", "O", "O", "O", "O", "O", "O", "O", "Pd", "Pd", "Pd", "Pd", "Pd", "Pd", "Pd", "Pd", "Pd", "Pd"], "cartesian_positions_angstrom": [[-0.715, 1.435, -15.229], [0.873, 3.689, -15.197], [-7.186, 9.568, -15.156], [-1.937, 4.15, -15.129], [-0.43, 6.313, -15.127], [-3.204, 6.665, -15.068], [-5.702, 11.831, -15.091], [-6.027, 7.002, -15.044], [-4.744, 4.49, -15.038], [-4.484, 9.183, -15.029], [0.789, 1.995, -14.376], [-1.988, 2.516, -14.26], [-0.439, 4.722, -14.192], [-1.72, 7.247, -14.113], [-5.811, 10.175, -14.138], [2.309, 4.214, -14.162], [-7.308, 8.009, -14.103], [-4.555, 7.587, -14.08], [-3.253, 5.09, -14.089], [-3.046, 9.779, -14.048], [-0.425, 3.018, -13.349], [-3.238, 3.468, -13.021], [1.061, 5.334, -13.042], [-4.625, 5.952, -12.971], [-8.47, 9.033, -12.905], [-4.49, 10.748, -12.96], [-3.049, 8.113, -12.934], [-1.743, 5.661, -12.919], [-7.023, 11.142, -12.931], [-5.879, 8.421, -12.797], [-0.27, 2.634, -11.993], [-7.987, 10.275, -11.911], [-3.173, 3.085, -11.575], [-1.827, 1.779, -11.583], [-3.1, 7.611, -11.532], [-6.082, 7.747, -11.477], [-1.651, 6.433, -11.455], [-4.649, 6.583, -11.446], [-4.686, 11.239, -11.367], [0.074, 3.75, -11.287], [-7.686, 9.83, -10.1], [-3.107, 4.293, -10.049], [-3.092, 8.774, -10.039], [-4.608, 5.435, -10.017], [-4.584, 9.906, -10.025], [-6.059, 12.915, -10.013], [-6.098, 8.829, -9.984], [-1.599, 5.399, -9.939], [1.556, 5.326, -9.96], [-0.037, 4.389, -9.815], [-3.093, 3.219, -8.503], [-3.09, 7.649, -8.498], [1.54, 2.184, -8.507], [-6.136, 7.664, -8.481], [-4.614, 6.551, -8.468], [-1.535, 2.138, -8.458], [-1.581, 6.534, -8.442], [-4.59, 10.918, -8.435], [-6.146, 11.958, -8.424], [-0.021, 3.23, -8.417], [-7.698, 9.799, -6.957], [-4.615, 5.446, -6.945], [-1.554, 5.435, -6.924], [-4.603, 9.81, -6.923], [-3.085, 4.34, -6.94], [1.529, 5.427, -6.918], [-3.08, 8.719, -6.929], [-6.147, 8.727, -6.924], [-0.001, -0.001, -6.912], [-0.011, 4.345, -6.889], [-4.613, 10.891, -5.378], [-6.152, 7.627, -5.395], [-1.545, 6.526, -5.38], [-3.085, 3.261, -5.4], [-4.616, 6.532, -5.387], [-3.076, 7.62, -5.399], [-7.695, 10.883, -5.391], [-6.155, 11.973, -5.383], [-1.547, 2.172, -5.38], [-0.006, 3.256, -5.378], [-6.157, 8.708, -3.848], [-4.618, 9.796, -3.848], [-3.079, 4.354, -3.848], [-1.539, 5.442, -3.848], [-3.079, 8.708, -3.848], [-4.618, 5.442, -3.848], [-9.236, 8.708, -3.848], [-7.696, 9.796, -3.848], [0.0, 4.354, -3.848], [1.539, 5.442, -3.848], [-4.618, 10.884, -2.309], [-6.157, 7.619, -2.309], [-1.539, 6.531, -2.309], [-3.079, 3.265, -2.309], [-4.618, 6.531, -2.309], [-3.079, 7.619, -2.309], [-7.696, 10.884, -2.309], [-6.157, 11.973, -2.309], [-1.539, 2.177, -2.309], [0.0, 3.265, -2.309], [-6.157, 8.708, -0.77], [-4.618, 9.796, -0.77], [-3.079, 4.354, -0.77], [-1.539, 5.442, -0.77], [-3.079, 8.708, -0.77], [-4.618, 5.442, -0.77], [-9.236, 8.708, -0.77], [-7.696, 9.796, -0.77], [0.0, 4.354, -0.77], [1.539, 5.442, -0.77], [-4.618, 10.884, 0.77], [-6.157, 7.619, 0.77], [-1.539, 6.531, 0.77], [-3.079, 3.265, 0.77], [-4.618, 6.531, 0.77], [-3.079, 7.619, 0.77], [-7.696, 10.884, 0.77], [-6.157, 11.973, 0.77], [-1.539, 2.177, 0.77], [0.0, 3.265, 0.77], [-6.157, 8.708, 2.309], [-4.618, 9.796, 2.309], [-3.079, 4.354, 2.309], [-1.539, 5.442, 2.309], [-3.079, 8.708, 2.309], [-4.618, 5.442, 2.309], [-9.236, 8.708, 2.309], [-7.696, 9.796, 2.309], [0.0, 4.354, 2.309], [1.539, 5.442, 2.309], [-4.618, 10.884, 3.848], [-6.157, 7.619, 3.848], [-1.539, 6.531, 3.848], [-3.079, 3.265, 3.848], [-4.618, 6.531, 3.848], [-3.079, 7.619, 3.848], [-7.696, 10.884, 3.848], [-6.157, 11.973, 3.848], [-1.539, 2.177, 3.848], [0.0, 3.265, 3.848], [-6.153, 8.683, 5.432], [-4.631, 9.802, 5.422], [-3.084, 4.388, 5.326], [-1.527, 5.428, 5.325], [-3.071, 8.728, 5.388], [-4.616, 5.481, 5.413], [-9.222, 8.694, 5.427], [-7.678, 9.782, 5.421], [0.011, 4.346, 5.373], [1.554, 5.425, 5.367], [-3.098, 3.293, 6.77], [-1.573, 2.217, 6.844], [-1.51, 6.521, 6.831], [-3.027, 7.632, 6.889], [0.021, 3.23, 6.891], [-7.692, 10.865, 6.983], [-4.557, 6.547, 7.008], [-4.616, 10.848, 7.012], [-6.156, 7.573, 7.022], [-6.167, 12.014, 7.044], [-1.502, 5.42, 8.29], [-2.94, 4.262, 8.339], [-0.013, 4.349, 8.396], [-2.876, 8.626, 8.457], [1.307, 5.708, 8.477], [-4.526, 9.586, 8.544], [-6.19, 8.652, 8.582], [-4.48, 5.448, 8.612], [-7.691, 9.841, 8.622], [2.864, 4.546, 8.649], [-2.468, 2.571, 9.375], [-2.397, 7.534, 9.584], [-7.043, 11.223, 9.888], [-1.183, 6.419, 9.932], [-4.748, 10.697, 9.989], [-6.282, 7.462, 10.119], [-4.732, 6.35, 10.31], [-1.142, 3.456, 10.308], [-1.798, 4.978, 10.754], [-3.83, 7.28, 11.464], [-7.566, 10.755, 11.471], [-5.191, 5.283, 11.532], [-6.396, 7.95, 11.524], [-4.806, 10.121, 11.566], [-0.878, 7.042, 11.62], [-1.054, 2.467, 11.659], [-6.046, 12.81, 11.66], [0.443, 4.491, 11.729], [-7.649, 9.026, 12.59], [-2.177, 7.97, 12.627], [-4.908, 8.48, 12.611], [-0.868, 5.435, 12.716], [1.934, 5.077, 12.674], [-6.098, 11.217, 12.653], [-6.44, 6.329, 12.674], [0.389, 2.943, 12.722], [-2.475, 3.347, 12.755], [-3.681, 5.75, 12.739], [-3.441, 9.037, 13.582], [-2.236, 6.398, 13.622], [-6.143, 9.561, 13.57], [-7.704, 7.414, 13.595], [0.353, 1.298, 13.625], [-3.81, 4.214, 13.656], [-5.019, 6.941, 13.631], [1.884, 3.495, 13.65], [0.606, 6.022, 13.678], [-0.973, 3.875, 13.698], [-7.738, 7.39, 15.617], [-6.184, 9.555, 15.604], [0.298, 1.292, 15.65], [1.832, 3.476, 15.664], [-0.971, 3.874, 15.697], [-3.778, 4.253, 15.668], [0.581, 6.031, 15.682], [-2.229, 6.44, 15.652], [-5.016, 6.931, 15.628], [-3.443, 9.07, 15.612], [-7.761, 7.374, 17.617], [-6.22, 9.553, 17.61], [0.247, 1.279, 17.656], [1.784, 3.455, 17.662], [-0.981, 3.871, 17.69], [-3.744, 4.292, 17.664], [0.56, 6.047, 17.684], [-2.205, 6.467, 17.654], [-4.977, 6.915, 17.62], [-3.439, 9.095, 17.613], [-4.734, 10.113, 18.588], [-6.272, 7.937, 18.586], [-5.964, 12.728, 18.628], [-7.503, 10.549, 18.626], [-1.042, 2.266, 18.662], [-0.736, 7.048, 18.655], [0.499, 4.446, 18.666], [-2.274, 4.873, 18.656], [-5.045, 5.313, 18.61], [-3.503, 7.491, 18.606], [-4.795, 8.507, 19.563], [-6.335, 6.335, 19.557], [-6.014, 11.118, 19.595], [-7.552, 8.94, 19.593], [1.984, 5.014, 19.644], [-0.802, 5.446, 19.656], [0.443, 2.835, 19.641], [-2.341, 3.265, 19.652], [-2.038, 8.062, 19.61], [-3.577, 5.892, 19.601], [-7.574, 8.99, 21.604], [-6.041, 11.163, 21.601], [0.409, 2.844, 21.656], [1.95, 5.02, 21.674], [-0.838, 5.409, 21.675], [-3.583, 5.835, 21.594], [-2.389, 3.236, 21.671], [-2.073, 8.05, 21.632], [-4.789, 8.553, 21.567], [-6.336, 6.359, 21.548]]}}], "notes_on_the_results": {"notes": ["at electron barriers under 0.02 eV the Fermi level is inside r²SCAN's own conduction band, whose electrons may hold the barrier up", "a negative interface energy may mean that the two crystals gain by reacting, or may come from where a free chemical potential was put in its range. The barrier is that of the arrangements found, and another search could give a different one", "the search could add or remove atoms at the chemical potentials given, as if from a reservoir, and the interface energy includes what that gained; had the two crystals been their only source, with pure elements left over, the same cells would give 1.53 J/m², or less if those elements reacted in turn"]}, "run_times": ["structure search with the learned potential PET-MAD, 2 runs (216 to 258 atoms): 745 to 845 s each on 16 vCPUs (AMD EPYC, Intel Xeon).", "r²SCAN relaxation in our DFT code, 2 runs (216 to 258 atoms): 428 to 811 s each on 16 vCPUs (Intel Xeon).", "r²SCAN single point in our DFT code (216 atoms): 1,770 s on 16 vCPUs (Intel Xeon).", "r²SCAN single point in our DFT code (258 atoms): 274 s on 16 vCPUs (Intel Xeon)."]}